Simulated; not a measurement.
{"film": "hydrogenated amorphous silicon, with 10% H", "guest": "Cr", "charge": "+1", "method": "Plane-wave PAW DFT in our DFT code, at Γ, in fixed periodic cells with one added atom of the guest. Many starts were proposed by a learned potential, and r²SCAN found every structure here, with a cutoff of 330 eV, coarse grids and a held total spin. Energies are single points at those structures, with a free spin and the program's search for lower electronic states, in r²SCAN, r²SCAN+rVV10 and PBEsol at 570 eV, and in HSE06 and DD-PBE0 at 510 eV. (The cutoffs are smooth, and the program's warnings quote their upper ends, 10% higher.) Another method may prefer another site, spin or path than r²SCAN's. DD-PBE0 is PBE0 with 1/ε∞ of exact exchange, here 0.09. A full shell with a wide gap was tested for a magnetic state only in r²SCAN. There is no spin–orbit coupling, and no thermal or zero-point term. A cell's highest filled and lowest empty Kohn–Sham levels are given where they lie at the guest, shifted for its images, which can put them outside the gap.", "cells": "The film is modelled by 6 periodic cells, with no surface, which were chosen from 20 for a low energy, a wide gap and few dangling bonds. First learned NEP potentials quenched them from the melt at a median rate of about 20 K/ps and a chosen density, with springs against gas molecules, and the learned PET-MAD-S 1.6 annealed those. r²SCAN, in an earlier build of our DFT code, then aged each by keeping whichever of over 100 local disturbances lowered it, and r²SCAN+rVV10 relaxed it to zero stress. This record uses 3 of them.", "check_against_measurements": "This has only loose comparisons, with trap-limited diffusion in amorphous silicon without hydrogen. r²SCAN's barriers of Cu⁺, Ag⁺ and Li⁺ are 9%, 27% and 41% under those, and neutral Au's is 29% over. In the method's main check, which it missed, singly charged ions' barriers in SiO₂ and As₂Se₃ were about a quarter too low.", "known_errors": "Cells' barriers scatter by a median 21% of their mean. A missed chain leaves a barrier too high, and a missed site too low. Searched twice as hard from another seed, 11 barriers under 2.8 eV moved by a mean of 7% (37% at worst). Higher ones are usually too high: 11 moved by a mean of 12% (39% at worst), mostly downwards. The RPA, at r²SCAN's structures, differed from 113 full shells' barriers by a mean of 4%, and VASP's r²SCAN from 14 barriers by 1%. In cells four times as large, 9 barriers at charge +1 moved by a mean of 1.4%, and 3 other saddles weren't found again. Real films have rarer and deeper traps, and other defects, than a few small cells do.", "film_alone": {"atoms_in_a_cell": {"H": 12, "Si": 108}, "density_g_per_cm3": 2.16, "r²SCAN_permittivity_at_Γ_as_a_median_of_three_cells": {"static": 11.52, "optical": 11.04}, "gap_at_Γ_eV": {"r²SCAN": 1.27, "r²SCAN+rVV10": 1.26, "PBEsol": 1.04, "HSE06": 1.65, "DD-PBE0": 1.51}}, "definitions": "A cell's barrier is the highest top on the lowest chain of hops found that takes the guest from its lowest site to a site at least 10 Å away, and counts from the lowest site. The search, in r²SCAN, pulled the guest from the low sites in many directions, ran elastic bands between some of them, converged the saddles that mattered, and relaxed to both sides of each. The other methods were run only at the first site and r²SCAN's one or two highest tops, so they can miss their own highest. It's that atom's own barrier, with no field and no other defect. The charge is the whole cell's, and the barrier has no correction for its images. The film's strain energy is that of its atoms as they stand, with the guest taken away, over the untouched film. Its lasting change compares the last site with the first, each emptied and relaxed. Two of the film's atoms count as bonded up to 0.33 Å over their covalent radii's sum, unless both are Si, Ge, B or P and they share two or more N, O or C neighbours. A bond is listed as broken or made only if their distance also changes by over 0.5 Å, and a metal's contacts with metals, Si or Ge aren't listed.", "this_charge's_mean_energy_over_the_stablest_at_mid-gap_eV": {"r²SCAN": 0.24, "HSE06": 0.2}, "mean_barrier_eV": {"r²SCAN": 1.13, "r²SCAN+rVV10": 1.13, "PBEsol": 1.02, "HSE06": 1.05, "DD-PBE0": 1.04}, "methods_spread_percent_of_r²SCAN's": 10, "methods_agree_on_the_cells'_order": false, "rates": {"about": "log₁₀ of the rate a second of such a move, from each method's mean barrier, with an assumed prefactor of 10¹³ a second, no field, and the film and the charge unchanged. An error of 0.2 eV is 1.5 powers of ten at 400 °C.", "100 °C": {"r²SCAN": -2.3, "r²SCAN+rVV10": -2.3, "PBEsol": -0.8, "HSE06": -1.2, "DD-PBE0": -1.0, "r²SCAN's_slowest_and_fastest_cells": [-9.7, 2.1]}, "400 °C": {"r²SCAN": 4.5, "r²SCAN+rVV10": 4.5, "PBEsol": 5.4, "HSE06": 5.1, "DD-PBE0": 5.2, "r²SCAN's_slowest_and_fastest_cells": [0.4, 7.0]}}, "by_cell": {"cell 1": {"search": "74 pulls and 6 bands met 61 sites and 0 converged saddles, in 5,925 force calls, of which the last 4,373 gained little or nothing.", "barrier_eV": {"r²SCAN": 1.68, "r²SCAN+rVV10": 1.69, "PBEsol": 1.43, "HSE06": 1.66, "DD-PBE0": 1.54}, "r²SCAN": {"lowest_site": {"film's_bonds_changed": {"broken": {"Si–Si": 1}}, "neighbours_Å": "Si 2.46, Si 2.52, Si 2.57, Si 2.60, Si 2.69, Si 2.74, Si 2.75, Si 2.85", "cell's_moment_μB": 3.0, "guest's_Hirshfeld_moment_μB": 3.13, "film's_strain_energy_eV": 1.21, "atoms_within_3.6_Å_of_the_guest_xyz": "Si 1.80 -1.48 -0.79; Si 0.80 2.06 -1.20; Si -2.27 -1.15 0.41; Si 0.13 0.99 2.40; Si -0.36 -1.44 2.24; Si -1.38 -1.67 -1.68; Si -0.35 2.62 0.75; Si -0.65 0.27 -2.76; Si 0.31 -3.25 -1.24"}, "highest_top": {"distance_from_the_lowest_site_Å": 8.6, "film's_bonds_changed_since_then": {"made": {"Si–Si": 1}}, "neighbours_Å": "Si 2.24, Si 2.31, Si 2.47, Si 2.53, Si 2.60, Si 2.84, Si 3.01", "cell's_moment_μB": 3.0, "guest's_Hirshfeld_moment_μB": 2.85, "highest_filled_level": {"over_the_film's_valence_edge_eV": 0.1, "share_on_the_guest": 0.25}, "film's_strain_energy_eV": 1.21, "atoms_within_3.6_Å_of_the_guest_xyz": "Si -1.33 1.56 0.89; Si -0.46 -0.76 2.14; Si -1.00 -2.26 0.13; Si 2.02 0.05 -1.53; Si 1.26 -2.16 -0.73; Si 0.87 2.48 1.09; Si -2.22 1.44 -1.43; Si 2.80 1.57 0.09"}, "hops": [{"top_eV": 1.11, "top_is": "the highest point of a pull or a band, as no saddle converged", "neighbours_at_the_top_Å": "Si 2.39, Si 2.39, Si 2.41, Si 2.42, Si 2.51, Si 2.85, Si 3.00", "next_site_eV": 0.62, "neighbours_there_Å": "Si 2.39, Si 2.48, Si 2.50, Si 2.61, Si 2.64, Si 2.66, Si 2.67, Si 2.95", "guest_moves_Å": 3.3, "film's_largest_move_Å": 0.9}, {"top_eV": 1.17, "top_is": "the highest point of a pull or a band, as no saddle converged", "neighbours_at_the_top_Å": "Si 2.38, Si 2.41, Si 2.42, Si 2.75, Si 2.87, Si 2.97", "next_site_eV": 0.09, "neighbours_there_Å": "Si 2.45, Si 2.46, Si 2.47, Si 2.65, Si 2.67, Si 2.93", "guest_moves_Å": 2.1, "film's_largest_move_Å": 1.4}, {"top_eV": 1.56, "top_is": "the highest point of a pull or a band, as no saddle converged", "neighbours_at_the_top_Å": "Si 2.31, Si 2.38, Si 2.43, Si 2.48, Si 2.56, Si 2.89", "next_site_eV": 1.02, "neighbours_there_Å": "Si 2.39, Si 2.42, Si 2.52, Si 2.53, Si 2.56, Si 2.56, Si 2.61, Si 2.96", "guest_moves_Å": 3.0, "film's_largest_move_Å": 1.5}, {"top_eV": 1.3, "top_is": "the highest point of a pull or a band, as no saddle converged", "neighbours_at_the_top_Å": "Si 2.39, Si 2.45, Si 2.45, Si 2.46, Si 2.87, Si 3.03", "next_site_eV": 1.15, "neighbours_there_Å": "Si 2.41, Si 2.45, Si 2.58, Si 2.66, Si 2.77, Si 2.87, Si 2.90", "guest_moves_Å": 2.2, "film's_largest_move_Å": 0.3}, {"top_eV": 1.68, "top_is": "the highest point of a pull or a band, as no saddle converged", "neighbours_at_the_top_Å": "Si 2.24, Si 2.31, Si 2.47, Si 2.53, Si 2.60, Si 2.84, Si 3.01", "next_site_eV": 1.07, "neighbours_there_Å": "Si 2.29, Si 2.40, Si 2.53, Si 2.54, Si 2.64, Si 2.65, Si 2.68, Si 2.84", "guest_moves_Å": 2.6, "film's_largest_move_Å": 0.4}, {"top_eV": 0.94, "top_is": "the highest point of a pull or a band, as no saddle converged", "neighbours_at_the_top_Å": "Si 2.50, Si 2.50, Si 2.55, Si 2.58, Si 2.70, Si 2.92, Si 3.02", "next_site_eV": 1.03, "neighbours_there_Å": "Si 2.46, Si 2.49, Si 2.66, Si 2.71, Si 2.71, Si 2.86, Si 2.88", "guest_moves_Å": 2.0, "film's_largest_move_Å": 0.6}], "film's_bonds_changed_at_the_end": {"made": {"Si–Si": 1}}, "lasting_change_in_the_film_eV": 0.0}}, "cell 2": {"search": "79 pulls and 12 bands met 53 sites and 1 converged saddles, in 5,231 force calls, of which the last 4,102 gained little or nothing.", "barrier_eV": {"r²SCAN": 0.81, "r²SCAN+rVV10": 0.81, "PBEsol": 0.84, "HSE06": 0.64, "DD-PBE0": 0.74}, "r²SCAN": {"lowest_site": {"film's_bonds_changed": "none", "neighbours_Å": "H 1.93, H 1.94, H 2.22, Si 2.58, Si 2.59, Si 2.60, Si 2.69, Si 2.99", "cell's_moment_μB": 5.0, "guest's_Hirshfeld_moment_μB": 3.8, "highest_filled_level": {"over_the_film's_valence_edge_eV": 0.11, "share_on_the_guest": 0.27}, "film's_strain_energy_eV": 0.23, "atoms_within_3.6_Å_of_the_guest_xyz": "H 1.13 0.34 1.52; H -0.78 -1.35 1.15; H 1.41 -1.66 0.42; Si -1.05 2.31 0.41; Si 1.31 0.08 -2.23; Si -1.11 -0.48 -2.30; Si 0.58 1.72 1.97; Si -2.50 0.71 -0.71; H -0.83 -2.78 -0.06; Si 2.48 1.51 -0.70; Si -1.42 -1.33 2.54"}, "highest_top": {"distance_from_the_lowest_site_Å": 10.1, "film's_bonds_changed_since_then": "none", "neighbours_Å": "H 1.78, Si 2.50, Si 2.61, Si 2.75", "cell's_moment_μB": 5.0, "guest's_Hirshfeld_moment_μB": 4.09, "film's_strain_energy_eV": 0.4, "atoms_within_3.6_Å_of_the_guest_xyz": "H -1.66 0.13 -0.64; Si 2.37 -0.80 0.07; Si 2.08 1.53 0.40; H -0.01 -1.58 -2.10; Si -2.43 -1.09 -0.03; Si 0.24 2.68 -0.59; H -0.13 0.48 -2.71; Si 1.39 -1.98 -1.73; Si 1.63 -1.77 2.05; Si 0.25 1.91 -2.81; Si -1.37 -3.20 0.19"}, "hops": [{"top_eV": 0.52, "top_is": "the highest point of a pull or a band, as no saddle converged", "neighbours_at_the_top_Å": "H 1.84, H 1.90, H 1.93, Si 2.51, Si 2.57", "next_site_eV": 0.14, "neighbours_there_Å": "H 2.08, H 2.19, Si 2.67, Si 2.73, Si 2.75, Si 3.09", "guest_moves_Å": 3.2, "film's_largest_move_Å": 0.3}, {"top_eV": 0.35, "top_is": "the highest point of a pull or a band, as no saddle converged", "neighbours_at_the_top_Å": "H 1.96, Si 2.53, Si 2.54, Si 2.60, Si 2.92", "next_site_eV": 0.25, "neighbours_there_Å": "Si 2.54, Si 2.56, Si 2.56, Si 2.60, Si 2.65, Si 2.76", "guest_moves_Å": 2.1, "film's_largest_move_Å": 0.1}, {"top_eV": 0.62, "top_is": "the highest point of a pull or a band, as no saddle converged", "neighbours_at_the_top_Å": "Si 2.62, Si 2.80, Si 2.87, Si 2.87, Si 2.94", "next_site_eV": 0.34, "neighbours_there_Å": "H 2.00, Si 2.77, Si 2.78, Si 2.90, Si 2.93, Si 2.94", "guest_moves_Å": 4.7, "film's_largest_move_Å": 0.1, "lesser_sites_passed": 1}, {"top_eV": 0.81, "neighbours_at_the_top_Å": "H 1.78, Si 2.50, Si 2.61, Si 2.75", "next_site_eV": 0.44, "neighbours_there_Å": "H 1.80, H 1.90, H 2.02, Si 2.60, Si 2.65, Si 2.72", "guest_moves_Å": 2.6, "film's_largest_move_Å": 0.6}], "film's_bonds_changed_at_the_end": "none", "lasting_change_in_the_film_eV": 0.0}}, "cell 3": {"search": "158 pulls and 13 bands met 81 sites and 1 converged saddles, in 9,783 force calls, of which the last 4,345 gained little or nothing.", "barrier_eV": {"r²SCAN": 0.9, "r²SCAN+rVV10": 0.88, "PBEsol": 0.77, "HSE06": 0.85, "DD-PBE0": 0.84}, "r²SCAN": {"lowest_site": {"film's_bonds_changed": {"broken": {"Si–Si": 4}, "made": {"Si–Si": 4}}, "neighbours_Å": "H 1.88, Si 2.45, Si 2.56, Si 2.62, Si 2.66", "cell's_moment_μB": 5.0, "guest's_Hirshfeld_moment_μB": 3.97, "film's_strain_energy_eV": -0.79, "atoms_within_3.6_Å_of_the_guest_xyz": "H -1.66 0.30 -0.82; Si 1.03 -1.59 -1.56; Si 0.07 2.19 1.33; Si -0.51 0.00 2.57; Si 2.54 -0.79 0.02; Si 0.56 3.02 -0.93; Si -2.90 0.39 -1.71; Si 1.11 0.00 -3.32"}, "highest_top": {"distance_from_the_lowest_site_Å": 5.9, "film's_bonds_changed_since_then": "none", "neighbours_Å": "H 1.77, H 1.98, Si 2.51, Si 2.62", "cell's_moment_μB": 5.0, "guest's_Hirshfeld_moment_μB": 3.98, "film's_strain_energy_eV": -0.47, "atoms_within_3.6_Å_of_the_guest_xyz": "H 0.62 1.62 0.35; H -1.57 0.84 -0.85; Si -1.62 -1.78 0.71; Si 2.10 1.38 -0.20; Si -2.14 -0.55 -1.24; Si 0.41 -1.82 1.84; Si 2.42 -2.24 0.58; Si 3.15 -0.11 1.20; Si 1.65 -0.23 2.94; H 0.24 -1.40 -3.12; Si 2.45 0.69 -2.35"}, "hops": [{"top_eV": 0.38, "top_is": "the highest point of a pull or a band, as no saddle converged", "neighbours_at_the_top_Å": "Si 2.63, Si 2.63, Si 3.08", "next_site_eV": 0.18, "neighbours_there_Å": "H 2.29, Si 2.57, Si 2.62, Si 2.67, Si 2.68, Si 2.85", "guest_moves_Å": 2.3, "film's_largest_move_Å": 0.4, "lesser_sites_passed": 1}, {"top_eV": 0.56, "top_is": "the highest point of a pull or a band, as no saddle converged", "neighbours_at_the_top_Å": "H 1.95, Si 2.56, Si 2.92", "next_site_eV": 0.33, "neighbours_there_Å": "H 2.06, Si 2.58, Si 2.72, Si 2.77, Si 2.83", "guest_moves_Å": 2.7, "film's_largest_move_Å": 0.4}, {"top_eV": 0.89, "neighbours_at_the_top_Å": "H 1.98, H 2.01, H 2.05, Si 2.57", "next_site_eV": 0.55, "neighbours_there_Å": "H 2.00, Si 2.73, Si 2.73, Si 2.75, Si 2.87, Si 2.89, Si 2.96, Si 3.06", "guest_moves_Å": 3.2, "film's_largest_move_Å": 0.2}, {"top_eV": 0.9, "top_is": "the highest point of a pull or a band, as no saddle converged", "neighbours_at_the_top_Å": "H 1.77, H 1.98, Si 2.51, Si 2.62", "next_site_eV": 0.25, "neighbours_there_Å": "Si 2.46, Si 2.52, Si 2.53, Si 2.64, Si 2.70, Si 2.70, Si 2.74, Si 2.74, Si 3.07", "guest_moves_Å": 4.6, "film's_largest_move_Å": 0.2, "lesser_sites_passed": 2}, {"top_eV": 0.67, "top_is": "the highest point of a pull or a band, as no saddle converged", "neighbours_at_the_top_Å": "Si 2.37, Si 2.45, Si 2.47, Si 2.59, Si 2.63, Si 2.79, Si 2.92, Si 2.93", "next_site_eV": 0.38, "neighbours_there_Å": "Si 2.46, Si 2.47, Si 2.50, Si 2.54, Si 2.56, Si 2.69, Si 3.03, Si 3.07", "guest_moves_Å": 2.3, "film's_largest_move_Å": 0.3}, {"top_eV": 0.86, "top_is": "the highest point of a pull or a band, as no saddle converged", "neighbours_at_the_top_Å": "Si 2.46, Si 2.48, Si 2.48, Si 2.51, Si 2.66, Si 3.02", "next_site_eV": 0.53, "neighbours_there_Å": "Si 2.71, Si 2.72, Si 2.73, Si 2.74, Si 2.89, Si 2.92, Si 2.94, Si 2.95, Si 2.98, Si 3.10", "guest_moves_Å": 2.9, "film's_largest_move_Å": 0.4}], "film's_bonds_changed_at_the_end": "none", "lasting_change_in_the_film_eV": 0.0}}}, "doubts": ["Some of these results are doubtful; see the notes after them."], "notes_on_the_results": {"doubts": ["The highest top in cell 1 is the highest point of a pull or a band, as no saddle converged, so it's rough, and more often too high than too low.", "At the highest top in cell 3, in PBEsol, much of the spin lies in the film, away from the guest.", "The highest top in cell 3 is the highest point of a pull or a band, as no saddle converged, so it's rough, and more often too high than too low."]}, "run_times": ["further relaxations at one charge, in r²SCAN at the searches' cutoff, in our DFT code, 3 runs (121 atoms): 193 to 424 s each on one H100.", "a stretch of the search for hops, in r²SCAN at the searches' cutoff, in our DFT code, 3 runs (121 atoms): 1,005 to 1,921 s each on one H100.", "single points in r²SCAN, with the search for lower states, in our DFT code, 10 runs (120 to 121 atoms): 228 to 1,200 s each on 8 vCPUs (AMD EPYC 9755).", "single points in r²SCAN, then r²SCAN+rVV10, then PBEsol, with the search for lower states, in our DFT code, 9 runs (121 atoms): 289 to 536 s each on 8 vCPUs (AMD EPYC 9755).", "single points in HSE06, then DD-PBE0, with the search for lower states, in our DFT code, 4 runs (121 atoms): 26 to 27 s each on one H100.", "single points in HSE06, then DD-PBE0, with the search for lower states, in our DFT code, 5 runs (121 atoms): 978 to 1,152 s each on 16 vCPUs (AMD EPYC 9755).", "relaxations of the film with the guest taken out, in r²SCAN at the searches' cutoff, in our DFT code, 3 runs (120 atoms): 2,035 to 2,359 s each on 4 vCPUs (AMD EPYC 9755).", "bands that could complete a lower chain, in r²SCAN at the searches' cutoff, in our DFT code, 2 runs (121 atoms): 40 to 45 s each on one H100."]}